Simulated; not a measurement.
{"fragment": "CH3CH(CH3)NC(CH3)(O)NCH(CH3)CH3", "formula": "C8H17N2O", "face": "Co(0001)", "about": "Part of a network of reactions for the thermal atomic layer deposition of Co on itself. The slab was cut from the crystal at rev-vdW-DF2's lattice (a = 2.478, c = 4.003 Å), and is 6.0 Å thick, with its lowest 50% of atoms held. It's a magnet in rev-vdW-DF2, with up to 1.7 μB on an atom, and the learned potentials that proposed its structures take no spin. In rev-vdW-DF2's tests of this slab with Cl, CO and an adatom, a finer k-mesh than the energies' moved an energy of adsorption by up to 0.02 eV (1.2%), a wider cell (where the site was the same) by 0.01 eV (0.7%), and more held layers by 0.02 eV (0.9%), where the percentages are of those energies' mean size. r²SCAN+rVV10 makes the clean slab a stronger magnet than rev-vdW-DF2 does (1.80 μB an atom against 1.67), and can stand apart on it: counted from CH₄ and H₂, it puts a C atom 0.67 eV higher, against at most 0.13 on the pure metals without spin.", "method": "Plane-wave PAW DFT. rev-vdW-DF2 made the structures and vibrations, from starts that learned potentials proposed, and r²SCAN+rVV10, optB88-vdW and RPBE are single points on those structures. optB88-vdW is close kin to rev-vdW-DF2, so their agreement shows little, and RPBE has no dispersion, so it binds large fragments too weakly. A star marks what is adsorbed. Each fragment is alone in its cell on a clean face, where a film that grows is crowded and rough. Energies are electronic, with no zero-point energy unless they say so. The slab is Co100, with its lowest 50 atoms held, in a cell of 1.33 nm² by 22.5 Å, with a dipole correction. Its k-mesh is 2×2 shifted for structures and 2×2 shifted for energies, which are extrapolated from a Gaussian smearing of 0.2 eV. Each energy had a search for lower electronic states. rev-vdW-DF2's also tested for a magnet, and the other methods have spin only where it found one. Free molecules and solids were relaxed in rev-vdW-DF2 too, in cells and meshes of their own, and each method has one cutoff for them and the slab. Atoms count as bonded within 1.22 times the sum of their covalent radii plus 0.1 Å, and hollows of different stacking aren't told apart. Wavenumbers are with the slab held still, so by the reduced mass the stretch of a bond to one of its atoms is too low, by up to about half where that atom is much the lighter.", "search": "The learned potential PET-MAD relaxed 112 starts, which were made by docking it at random sites. It then tried 96 changes to the lowest. Another learned potential relaxed 144 more starts. DFT relaxed 4 of the proposed structures.", "known_errors": ["Against 9 binding energies of H, O and small molecules on Ru, Rh and Ir, derived from measurements, the mean absolute error was 0.33 eV (29% of the mean size) in rev-vdW-DF2, 0.49 (43%) in r²SCAN+rVV10, 0.33 (29%) in optB88-vdW and 0.29 (25%) in RPBE. In rev-vdW-DF2, all of them were too strong. RPBE's error is mostly that of NH₃ and two alkanes, which it binds too weakly or not at all. In rev-vdW-DF2, 7 differences between them of over 0.2 eV (0.61 on average) were 25% off, and 100% had the right sign. So rev-vdW-DF2 missed our pass mark (0.2 eV and 25%, with differences under 50% off and 85% right in sign). Trends between faces are barely tested. No measured case had a halogen, a precursor or a large ligand, or was on Mo or a compound.", "A random 75 early fragments were searched again, about three times as hard and from another seed. In rev-vdW-DF2 that found a state over 0.1 eV lower (3% of a mean formation energy) in 6 of them, by at most 0.8 eV. The larger ones among them had had about 50 to 65 starts on PET-MAD, where later ones have 112."], "first_starts_that_became_something_else_on_PET-MAD": {"iPr-amd* + O*": 31, "CH3CH(CH3)NC(CH3)O* + CH3CH(CH3)N*": 22, "CH3CH(CH3)NC(CH3)O* + CH3C(CH3)N* + H*": 9, "CH3CH(CH3)NN(CH(CH3)2)C(CH3)O*": 7, "others": 21}, "formation_energy_eV": {"reaction": "8 CH4(g) + 2 NH3(g) + H2O(g) → CH3CH(CH3)NC(CH3)(O)NCH(CH3)CH3* + 11.5 H2(g)", "rev-vdW-DF2": 6.53, "r²SCAN+rVV10": 6.62, "optB88-vdW": 6.34, "RPBE": 10.9, "range": "4.56 eV, 60% of their mean size (0.28 eV without RPBE)", "signs": "agree"}, "in_rev-vdW-DF2": {"bonded": "N to 2 Co (×2); O to 3 Co", "bonds_to_the_slab_Å": {"N11–Co(s)": [2.02, 2.09], "O17–Co(s)": [2.02, 2.03, 2.04], "N18–Co(s)": [2.02, 2.09]}, "own_bonds_Å": {"C1–C5": 1.53, "C5–C7": 1.53, "C5–N11": 1.49, "N11–C12": 1.48, "C12–C13": 1.51, "C12–O17": 1.47, "C12–N18": 1.47, "N18–C19": 1.49, "C19–C21": 1.53, "C19–C25": 1.53}, "bader_charge_e": -1.31, "bader_charges_e": {"C1": 0.01, "C5": 0.32, "C7": 0.02, "N11": -1.01, "C12": 0.97, "C13": 0.03, "O17": -1.03, "N18": -1.01, "C19": 0.32, "C21": 0.01, "C25": 0.02}, "work_function_eV": {"clean": 5.22, "with_it": 4.06}, "d_band_centre_of_the_bonded_atoms_when_clean_eV": -1.39, "moment_of_the_cell_μB": {"clean": 165.6, "with_it": 166.13}, "largest_move_of_a_slab_atom_Å": 0.32, "wavenumbers_cm-1": "68 77 90 103 117 137 157 164 178 200 215 221 232 248 263 270 280 312 375 376 393 410 417 469 508 549 623 644 657 709 735 845 847 882 887 925 926 943 980 1048 1088 1092 1094 1101 1110 1142 1147 1186 1209 1211 1340 1341 1349 1356 1363 1412 1419 1420 1423 1424 1429 1432 1441 1442 1451 1453 1464 2561 2562 2924 2927 2936 2940 2989 2990 2992 3000 3003 3016 3018 3019 3025 3066 3073", "poses_and_their_eV_above_it_on_the_structures_mesh": [["N to 2 Co (×2); O to 3 Co", 0.0], ["N to 2 Co (×2); O to 1 Co", 0.06], ["N to 2 Co (×2); O to 3 Co", 0.1], ["N to 2 Co (×2); O to 1 Co", 0.16]], "structure_Å": "C1 0.00 0.00 3.35; H2 -0.08 1.07 3.59; H3 -0.05 -0.55 4.30; H4 -0.87 -0.27 2.73; C5 1.31 -0.24 2.59; H6 1.37 0.62 1.87; C7 2.54 -0.06 3.48; H8 2.54 0.96 3.90; H9 3.46 -0.18 2.88; H10 2.57 -0.77 4.32; N11 1.34 -1.45 1.73; C12 1.28 -2.83 2.26; C13 0.88 -3.06 3.70; H14 0.77 -4.14 3.86; H15 1.59 -2.65 4.43; H16 -0.11 -2.61 3.86; O17 0.21 -3.44 1.45; N18 2.49 -3.46 1.73; C19 3.53 -4.09 2.59; H20 4.30 -4.47 1.86; C21 3.08 -5.35 3.34; H22 2.41 -5.97 2.72; H23 2.58 -5.12 4.29; H24 3.97 -5.96 3.57; C25 4.30 -3.12 3.48; H26 5.18 -3.64 3.89; H27 4.66 -2.26 2.89; H28 3.70 -2.76 4.32; Co(s) 0.16 -1.88 0.14; Co(s) 2.78 -1.96 0.31; Co(s) 1.53 -4.27 0.14; Co(s) -1.04 -4.16 0.04"}, "run_times": ["a search for a fragment's poses with the learned potential PET-MAD (128 atoms): 3,333 s on 16 vCPUs (Intel Xeon).", "relaxations with a learned potential, and not DFT (128 atoms): 34 s on one shared H100.", "rev-vdW-DF2 relaxation of a slab, 5 runs (100 to 128 atoms): 225 to 1,587 s each on 16 vCPUs (AMD EPYC, Intel Xeon).", "rev-vdW-DF2 single point on a slab, with a search for lower electronic states, 4 runs (100 to 128 atoms): 259 to 567 s each on 16 vCPUs (AMD EPYC).", "r²SCAN+rVV10 single point on a slab, with a search for lower electronic states, 2 runs (100 to 128 atoms): 455 to 521 s each on 16 vCPUs (AMD EPYC).", "optB88-vdW single point on a slab, with a search for lower electronic states, 2 runs (100 to 128 atoms): 285 to 554 s each on 16 vCPUs (AMD EPYC).", "RPBE single point on a slab, with a search for lower electronic states, 2 runs (100 to 128 atoms): 281 to 803 s each on 16 vCPUs (AMD EPYC, Intel Xeon).", "rev-vdW-DF2 force constants of an adsorbate by finite differences in the DFT code, 5 runs (128 atoms): 2,887 to 9,658 s each on 16 vCPUs (AMD EPYC, Intel Xeon)."]}